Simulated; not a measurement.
{"formula": "Co2NiAl9", "space_group": "Immm", "property": "Bader charges", "method": {"name": "r²SCAN, with Bader's analysis of the density", "program": "our DFT code", "known_error": "In our tests on over 100 crystals, our DFT code's and VASP's mean charges of an element differed by 0.01 e in the median, and by about 0.3 e at most, in perchlorates, where our DFT code's match a calculation with all the electrons."}, "notes": ["Sites are numbered by element in the order of the structure's list, and are given only where an element's atoms differ by 0.05 e or more.", "A Bader charge is not an oxidation state: in a salt it's usually smaller, and in an alloy it also counts how the atoms share the space.", "Our own script averages the atoms' charges, and gives any maximum of the density on a bond between two like atoms of a non-metal or metalloid to those atoms.", "Electrons between the atoms, as in an electride, count as an atom's unless the density has a maximum there.", "The remaining notes are on the crystal's structure and ground state.", "r²SCAN puts the magnetic metals Cr, Fe and Co too low in energy beside many of their compounds, so one that has been made can seem unstable, most of all where that element is among its competing phases."], "values": {"mean_charges_e": {"Co": -4.22, "Ni": -4.5, "Al": 1.44}, "charges_of_unlike_sites_e": {"Co1": -4.64, "Co2": -5.25, "Co3": -3.5, "Al1": 1.44, "Al2": 1.26, "Al3": 1.64, "Al4": 1.38, "Al5": 1.29, "Al6": 1.56, "Al7": 1.31, "Al8": 1.29, "Al9": 1.58, "Al10": 1.39}, "mean_basin_volumes_Å3": {"Co": 29.2, "Ni": 31.4, "Al": 9.0}}, "structure": {"cell": {"a": 7.47, "b": 11.928, "c": 15.347}, "sites": [["Co", "4e", 0.1862, 0, 0], ["Co", "4i", 0, 0, 0.3018], ["Co", "8n", 0.2046, 0.3316, 0], ["Ni", "8l", 0, 0.3126, 0.2888], ["Al", "2b", 0, 0.5, 0.5], ["Al", "2d", 0.5, 0, 0.5], ["Al", "4g", 0, 0.1674, 0], ["Al", "4i", 0, 0, 0.1355], ["Al", "4j", 0.5, 0, 0.2514], ["Al", "8l", 0, 0.1619, 0.4133], ["Al", "8l", 0, 0.3244, 0.1281], ["Al", "8m", 0.2367, 0, 0.401], ["Al", "16o", 0.1868, 0.1465, 0.2547], ["Al", "16o", 0.2002, 0.3447, 0.4105]], "relaxed_in": "r²SCAN", "starting_structure": "a calculated one from the Materials Project"}, "ground_state": {"method": "r²SCAN", "program": "our DFT code", "energy_above_hull_meV_per_atom": 16, "magnetic_order": "none"}, "run_times": {"this_property": ["Our DFT code, r²SCAN single point with Bader charges (48 atoms, 160 k-points): 2.8 min on 16 vCPUs (Intel Xeon)."]}}